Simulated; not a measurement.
{"series": "Permittivity and gap: perovskite SrTiO₃ with 5 M for Sr in 8 formula units, with its cations in a quasi-random order, stress-free", "what_changes": "M", "about": "These values are gathered from the members' own records, and the series may have further members that aren't given here. A pair of members is compared in the methods that have both. The methods disagree on it if two put it in opposite orders, each by more than any stated margin, and it's otherwise too close to tell if one is within that margin. Signs are counted likewise. A percentage is null where the mean size is within the margin. Agreement between methods doesn't show that they're right.", "quantities": [{"quantity": "1000 over the mean static permittivity", "methods_and_checks": ["DFT in VASP at 0 K, in small ordered cells, from structures that the learned potential PET-MAD proposed. Each functional has its own relaxations. A ferroelectric cell's permittivity is that of one frozen domain. So a dopant or strain that makes it more polar can lower it here, and yet raise it at room temperature, by bringing the Curie point nearer. No such permittivity has a check against measurements. Of the checks against measurements that bear on such cells, r²SCAN+rVV10 passed 2 and missed 3, as the members' records say. It missed the check of changes with doping and alloying. A doped cell is one arrangement in one shape of cell, either of which can decide the sign of a change. Undoped SrTiO₃ is slightly ferroelectric here in r²SCAN+rVV10 and PBEsol, but not in the LDA, so a change that undoes this can raise its permittivity. The real crystal isn't polar even when cold, because of its ions' quantum motion, which is left out here."], "members": [{"member": "Ba", "note": "As the cell repeats, its remaining Sr atoms form endless sheets of sites under 4 Å apart. By formal charges, its ions' shifts give a polarisation in µC/cm² of 19.7 in r²SCAN+rVV10, 20 in PBEsol and 13.9 in the LDA. Its own record lists a doubt.", "r²SCAN+rVV10": 11.9, "PBEsol": 10.9, "LDA": 5.3}, {"member": "Ca", "note": "As the cell repeats, its remaining Sr atoms form endless sheets of sites under 4 Å apart. Its own record lists a doubt.", "PBEsol": 4.0}]}, {"quantity": "the permittivity between fields of ±1 MV/cm along the most polarisable axis", "methods_and_checks": ["DFT in VASP at 0 K, in small ordered cells, from structures that the learned potential PET-MAD proposed. Each functional has its own relaxations. Of the checks against measurements that bear on such cells, r²SCAN+rVV10 passed none and missed 1, as the members' records say. A doped cell is one arrangement in one shape of cell, either of which can decide the sign of a change."], "members": [{"member": "Ba", "note": "As the cell repeats, its remaining Sr atoms form endless sheets of sites under 4 Å apart. The field switches it in every functional. Its own record lists a doubt.", "r²SCAN+rVV10": 270.0, "PBEsol": 271.0, "LDA": 243.0}, {"member": "Ca", "note": "As the cell repeats, its remaining Sr atoms form endless sheets of sites under 4 Å apart. Its own record lists a doubt."}]}, {"quantity": "the gap, in eV", "methods_and_checks": ["DFT in VASP at 0 K, in small ordered cells, from structures that the learned potential PET-MAD proposed. Each functional has its own relaxations, but for the hybrids and any G₀W₀, which are on the r²SCAN+rVV10 structures. Of the checks against measurements that bear on such cells, HSE06 passed 1 and missed none, as the members' records say. A doped cell is one arrangement in one shape of cell, either of which can decide the sign of a change."], "members": [{"member": "Ba", "note": "As the cell repeats, its remaining Sr atoms form endless sheets of sites under 4 Å apart. Its own record lists a doubt.", "r²SCAN+rVV10": 2.58, "PBEsol": 2.17, "LDA": 1.98, "HSE06": 3.69, "dielectric-dependent hybrid": 3.66}, {"member": "Ca", "note": "As the cell repeats, its remaining Sr atoms form endless sheets of sites under 4 Å apart. Its own record lists a doubt.", "r²SCAN+rVV10": 2.72, "PBEsol": 2.34, "LDA": 2.33, "HSE06": 3.87, "dielectric-dependent hybrid": 3.8}], "agreement": {"margin": 0.02, "all methods": {"on_each_member's_sign": {"agree": 2, "disagree": 0}, "on_each_pair's_order": {"agree": 1, "disagree": 0}}, "PBEsol against r²SCAN+rVV10": {"on_each_member's_sign": {"agree": 2, "disagree": 0}, "on_each_pair's_order": {"agree": 1, "disagree": 0}, "mean_difference": -0.395, "mean_absolute_difference_in_changes_between_members_as_percent_of_their_mean_size": 21.4}, "LDA against r²SCAN+rVV10": {"on_each_member's_sign": {"agree": 2, "disagree": 0}, "on_each_pair's_order": {"agree": 1, "disagree": 0}, "mean_difference": -0.495, "mean_absolute_difference_as_percent_of_the_mean_size": 18.7, "mean_absolute_difference_in_changes_between_members_as_percent_of_their_mean_size": 150.0}, "HSE06 against r²SCAN+rVV10": {"on_each_member's_sign": {"agree": 2, "disagree": 0}, "on_each_pair's_order": {"agree": 1, "disagree": 0}, "mean_difference": 1.13, "mean_absolute_difference_as_percent_of_the_mean_size": 42.6, "mean_absolute_difference_in_changes_between_members_as_percent_of_their_mean_size": 28.6}, "dielectric-dependent hybrid against r²SCAN+rVV10": {"on_each_member's_sign": {"agree": 2, "disagree": 0}, "on_each_pair's_order": {"agree": 1, "disagree": 0}, "mean_difference": 1.08, "mean_absolute_difference_as_percent_of_the_mean_size": 40.8, "mean_absolute_difference_in_changes_between_members_as_percent_of_their_mean_size": 0.0}}}]}